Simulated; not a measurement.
{"formula": "Sc2Ni3Al", "space_group": "P6_3/mmc", "property": "Bader charges", "method": {"name": "r²SCAN, with Bader's analysis of the density", "program": "our DFT code", "known_error": "In our tests on over 100 crystals, our DFT code's and VASP's mean charges of an element differed by 0.01 e in the median, and by about 0.3 e at most, in perchlorates, where our DFT code's match a calculation with all the electrons."}, "notes": ["A Bader charge is not an oxidation state: in a salt it's usually smaller, and in an alloy it also counts how the atoms share the space.", "Our own script averages the atoms' charges, and gives any maximum of the density on a bond between two like atoms of a non-metal or metalloid to those atoms.", "Electrons between the atoms, as in an electride, count as an atom's unless the density has a maximum there."], "values": {"mean_charges_e": {"Sc": 1.49, "Ni": -1.36, "Al": 1.11}, "mean_basin_volumes_Å3": {"Sc": 11.0, "Ni": 18.0, "Al": 9.7}}, "structure": {"cell": {"a": 5.041, "c": 7.775}, "sites": [["Sc", "4f", "1/3", "2/3", 0.0614], ["Ni", "6h", 0.8289, 0.6578, 0.25], ["Al", "2a", 0, 0, 0]], "relaxed_in": "r²SCAN", "starting_structure": "a calculated one from the Open Quantum Materials Database"}, "ground_state": {"method": "r²SCAN", "program": "our DFT code", "energy_above_hull_meV_per_atom": 0, "magnetic_order": "none"}, "run_times": {"this_property": ["Our DFT code, r²SCAN single point with Bader charges (12 atoms, 700 k-points): 29 s on 4 vCPUs (AMD EPYC)."]}}